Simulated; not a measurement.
{"formula": "B2CS", "space_group": "I-42d", "property": "self-trapping of a carrier as a small polaron", "of": {"carrier": "hole"}, "method": {"name": "r²SCAN supercell at one k-point, searched from several distortions in PBEsol, with the carrier's self-interaction avoided by taking its energy from an orbital of the distorted, neutral cell and its forces from a run with a twentieth of it", "program": "VASP 6.6.1, with our DFT code for the permittivities", "known_error": "In 34 cases in oxides and halides, of which only three were free holes, it agreed with measurement on whether a carrier traps itself."}, "notes": ["A starting distortion around a single atom was calculated for C, B and S.", "The remaining notes are on the crystal's structure and ground state.", "The gap in r²SCAN is typically 20 to 30% too narrow, by our tests."], "structure": {"cell": {"a": 4.149, "c": 8.201}, "sites": [["B", "8d", 0.1853, 0.25, 0.125], ["C", "4a", 0, 0, 0], ["S", "4b", 0, 0, 0.5]], "relaxed_in": "r²SCAN", "starting_structure": "a calculated one from the Alexandria database"}, "values": {"trapping_energy_eV": 0.0}, "ground_state": {"method": "r²SCAN", "program": "our DFT code", "energy_above_hull_meV_per_atom": 75, "magnetic_order": "none"}, "notes_on_the_results": {"notes": ["The supercell has 96 atoms, and its images lie 9.7 Å apart. In that cell, at one mean-value k-point, away from Γ, VASP relaxed four starting distortions with PBEsol, in which none bound the hole, and then the likeliest of them with r²SCAN. In r²SCAN, at that k-point, the undistorted cell's highest filled orbital is 39% on C, 32% on S and 29% on B, counting only what lies within spheres about the atoms.", "No self-trapped hole was found. From the likeliest starting structure it spread too far to count as localised in both functionals, even when the forces that it exerts on the atoms were artificially increased. So the trapping energy is given as 0. A large polaron, wider than the cell, isn't ruled out."]}, "run_times": {"this_property": ["Our DFT code, r²SCAN single point (8 atoms, 128 k-points): 4 s on 4 vCPUs (Intel Xeon).", "Our DFT code, r²SCAN DFPT Γ-point phonons, permittivity and Born charges with their ground state (8 atoms, 200 k-points, 11×11×11 k-mesh for the density and further k-points of its own for the field's response): 18 s on 16 vCPUs (AMD EPYC)."]}}